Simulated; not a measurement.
{"material": "amorphous Tb₀.₈Si₀.₂O₁.₆ on SiGe", "family": "amorphous insulators on silicon, germanium and other cubic channels", "design": {"channel": "SiGe", "host": "Tb", "guest": "Si", "share": 0.2, "nitrogen": 0}, "what": "one periodic stack of amorphous Tb₀.₈Si₀.₂O₁.₆ and SiGe(001), with two interfaces", "formula": "Tb36Ge44O88Si53", "method": "A stack is periodic, with two abrupt interfaces on SiGe(001), and has no native oxide, interlayer, hydrogen or fixed charge. The insulator has just enough extra anions to take the electrons of the faces' cut bonds. The channel is an unstrained, ordered cell of eight atoms, and not a random alloy. The insulator was melted and quenched between the faces by the learned potential PET-MAD, with every mass set to 25 u, under restraints that keep the channel whole, its back bonds free of anions, the anions apart and the film unpolarised. Then r²SCAN relaxed it for up to about eight steps at one k-point, with the channel's inner planes held, and lined up the two sides by the potentials at their atoms. The insulator's edges are medians over 6 cells of the glass alone, which PET-MAD quenched and r²SCAN relaxed. They are from PBE0 with 1/ε∞ of exact exchange, in one snapshot of PET-MAD's zero-point and 300 K vibrations. The channel's edges are HSE06's at r²SCAN's lattice, with the valence edge raised as spin–orbit coupling raises r²SCAN's. The code is our DFT code, but for the channel's lattice and spin–orbit shift and the glass's ε∞, which are VASP's.", "check_against_measurements": {"summary": "This method failed its check, against internal photoemission from one group on 12 channels and photoemission from seven groups on silicon. Between channels, a change in the insulator's conduction edge over the channel's valence edge was 0.68 eV off (root mean square), where 0.5 was allowed and predicting no change gives 0.70. A change of insulator was 0.69 eV off for electrons, against 0.64, and 0.87 for holes, against 0.92. Without silica, both were about twice as far off as predicting no change. Against internal photoemission, the conduction edges of insulators other than silica lay 0.5 eV too low on silicon, on average, and 0.5 eV too high on germanium. Barriers for holes were 0.7 eV too high on average, and Al₂O₃'s and HfO₂'s on silicon 0.9 to 2.3 eV too high. Nine of the alloy channels weren't compared, SiGe among them. The channel's gap, which the barrier for electrons subtracts, is unchecked, as are the density, the permittivity and the bonds.", "properties": {}}, "known_limit": "Where our DFT code holds a lanthanide's 4f shell in the core, it uses pslibrary's PAW files with an added f projector. That projector was set by agreement with VASP, so a repeat in VASP isn't wholly independent.", "caveats": ["The potential feels no long-range field, and it sets where the ions near the interface end up, and so the interface's dipole. Melting eight pairs again in r²SCAN moved their mean barriers by up to 0.7 eV, and the standard errors leave that out.", "A stack has a gap if r²SCAN gives it over 0.3 eV at its one k-point. The others are averaged in, and the mean is unsound if they are the majority.", "The learned potential treated Tb as Y. DFT has Tb with its 4f shell in the core, so the edges leave out any 4f levels.", "By our own rule, a cell is partly crystallised if its cations' strongest Bragg peak is over half a perfect crystal's. Glassy ones have 0.15 to 0.4 of it, and some lie between.", "The hybrid's gaps of these glasses can miss those of real films by about 2 eV either way. Silica's is 9.9 eV against a measured 8.9 (Afanas'ev and Stesmans, 2000)."], "this_stack": {"electron_barrier_ev": 2.778, "hole_barrier_ev": 2.383, "r2scan_gap_at_one_k_point_ev": 0.089}, "mean_of_all_stacks": {"electron_barrier_ev": 2.383, "hole_barrier_ev": 2.779, "percent_with_a_gap": 90.0}, "partly_crystallised": false, "strongest_bragg_peak_of_the_cations": 0.221, "mean_atom_of_the_channel_faces": {"bonds_to_insulator_anions": 2.062, "bonds_to_insulator_cations": 0.0, "bonds_along_the_face": 0.0, "share_with_under_four_bonds": 0.062}, "largest_force_left_ev_angstrom": 0.1, "quench_ps": 13.8, "structure_from_learned_potential": {"lattice_angstrom": [[11.106, 0.0, 0.0], [0.0, 11.106, 0.0], [0.0, 0.0, 31.256]], "sites_fractional": [["Si", 0.0159, 0.9564, 0.4583], ["Ge", 0.2629, 0.2719, 0.4473], ["Si", 0.0385, 0.5229, 0.4502], ["Ge", 0.24, 0.7389, 0.4427], ["Si", 0.5456, 0.0271, 0.4502], ["Ge", 0.7438, 0.2438, 0.4315], ["Si", 0.4953, 0.4754, 0.4493], ["Ge", 0.7591, 0.7784, 0.4398], ["Si", 0.126, 0.3833, 0.4001], ["Ge", 0.3853, 0.1216, 0.4066], ["Si", 0.1209, 0.876, 0.3995], ["Ge", 0.3929, 0.6235, 0.4041], ["Si", 0.6148, 0.3796, 0.3963], ["Ge", 0.9002, 0.1122, 0.401], ["Si", 0.6225, 0.8928, 0.3973], ["Ge", 0.8846, 0.6227, 0.4041], ["Si", 0.0053, 0.2534, 0.3561], ["Ge", 0.25, 0.0044, 0.3582], ["Si", 0.0026, 0.7477, 0.356], ["Ge", 0.2555, 0.5066, 0.3565], ["Si", 0.4972, 0.2469, 0.3557], ["Ge", 0.7562, 0.0092, 0.3544], ["Si", 0.5053, 0.7534, 0.3568], ["Ge", 0.7498, 0.5054, 0.3568], ["Si", 0.1223, 0.125, 0.3109], ["Ge", 0.3778, 0.375, 0.3109], ["Si", 0.1223, 0.625, 0.3109], ["Ge", 0.3778, 0.875, 0.3109], ["Si", 0.6223, 0.125, 0.3109], ["Ge", 0.8778, 0.375, 0.3109], ["Si", 0.6223, 0.625, 0.3109], ["Ge", 0.8778, 0.875, 0.3109], ["Si", 0.0027, 0.0, 0.2665], ["Ge", 0.2472, 0.25, 0.2665], ["Si", 0.0027, 0.5, 0.2665], ["Ge", 0.2472, 0.75, 0.2665], ["Si", 0.5027, 0.0, 0.2665], ["Ge", 0.7472, 0.25, 0.2665], ["Si", 0.5027, 0.5, 0.2665], ["Ge", 0.7472, 0.75, 0.2665], ["Si", 0.1223, 0.375, 0.2221], ["Ge", 0.3778, 0.125, 0.2221], ["Si", 0.1223, 0.875, 0.2221], ["Ge", 0.3778, 0.625, 0.2221], ["Si", 0.6223, 0.375, 0.2221], ["Ge", 0.8778, 0.125, 0.2221], ["Si", 0.6223, 0.875, 0.2221], ["Ge", 0.8778, 0.625, 0.2221], ["Si", 0.0027, 0.25, 0.1777], ["Ge", 0.2472, 0.0, 0.1777], ["Si", 0.0027, 0.75, 0.1777], ["Ge", 0.2472, 0.5, 0.1777], ["Si", 0.5027, 0.25, 0.1777], ["Ge", 0.7472, 0.0, 0.1777], ["Si", 0.5027, 0.75, 0.1777], ["Ge", 0.7472, 0.5, 0.1777], ["Si", 0.1223, 0.125, 0.1332], ["Ge", 0.3778, 0.375, 0.1332], ["Si", 0.1223, 0.625, 0.1332], ["Ge", 0.3778, 0.875, 0.1332], ["Si", 0.6223, 0.125, 0.1332], ["Ge", 0.8778, 0.375, 0.1332], ["Si", 0.6223, 0.625, 0.1332], ["Ge", 0.8778, 0.875, 0.1332], ["Si", 0.0034, 0.0024, 0.0906], ["Ge", 0.2425, 0.2501, 0.0859], ["Si", 0.0012, 0.5038, 0.0891], ["Ge", 0.2478, 0.7479, 0.0903], ["Si", 0.5067, 0.0016, 0.0889], ["Ge", 0.7517, 0.2414, 0.0873], ["Si", 0.5095, 0.4974, 0.0891], ["Ge", 0.7452, 0.7472, 0.0871], ["Si", 0.1172, 0.3875, 0.0421], ["Ge", 0.3849, 0.1256, 0.044], ["Si", 0.1196, 0.8732, 0.0483], ["Ge", 0.3925, 0.6366, 0.0489], ["Si", 0.6298, 0.3731, 0.0436], ["Ge", 0.9073, 0.1409, 0.0433], ["Si", 0.6273, 0.883, 0.0429], ["Ge", 0.8719, 0.6144, 0.043], ["Si", 0.0126, 0.3354, 0.9783], ["Ge", 0.2699, 0.9746, 0.0045], ["Si", 0.9905, 0.7577, 0.0048], ["Ge", 0.2744, 0.5012, 0.0059], ["Si", 0.4822, 0.2741, 0.0001], ["Ge", 0.7947, 0.984, 0.0033], ["Si", 0.4838, 0.7763, 0.0015], ["Ge", 0.7648, 0.4718, 0.9931], ["Tb", 0.5456, 0.8355, 0.7422], ["Tb", 0.1486, 0.1528, 0.8274], ["Si", 0.6026, 0.8849, 0.8762], ["O", 0.8284, 0.9493, 0.6505], ["O", 0.8796, 0.6838, 0.6955], ["O", 0.8056, 0.0508, 0.7473], ["O", 0.8448, 0.4542, 0.7032], ["O", 0.2071, 0.5908, 0.7971], ["O", 0.5854, 0.422, 0.7261], ["O", 0.0321, 0.4995, 0.8477], ["O", 0.7846, 0.5251, 0.8783], ["O", 0.6716, 0.6373, 0.6027], ["O", 0.5267, 0.9553, 0.9143], ["Si", 0.1382, 0.1255, 0.9291], ["Tb", 0.7039, 0.5477, 0.5441], ["Si", 0.1385, 0.9848, 0.7459], ["Tb", 0.2572, 0.6737, 0.7313], ["O", 0.3013, 0.7932, 0.4923], ["O", 0.1624, 0.4243, 0.6147], ["O", 0.2489, 0.7321, 0.8746], ["Tb", 0.705, 0.5822, 0.7309], ["O", 0.9892, 0.7407, 0.8822], ["Tb", 0.1797, 0.8731, 0.6338], ["O", 0.4688, 0.4543, 0.7992], ["Tb", 0.8978, 0.9031, 0.9061], ["O", 0.9737, 0.7359, 0.7853], ["O", 0.0522, 0.242, 0.693], ["O", 0.3755, 0.3911, 0.4605], ["Tb", 0.3896, 0.6284, 0.8319], ["O", 0.5803, 0.7035, 0.6942], ["O", 0.969, 0.2183, 0.8406], ["O", 0.5379, 0.0285, 0.712], ["O", 0.9302, 0.195, 0.6223], ["O", 0.637, 0.141, 0.4617], ["Tb", 0.1162, 0.6068, 0.9085], ["Tb", 0.1692, 0.3628, 0.7258], ["Tb", 0.1005, 0.8349, 0.8267], ["O", 0.0851, 0.0824, 0.4723], ["O", 0.3752, 0.061, 0.5605], ["O", 0.2287, 0.1004, 0.7471], ["O", 0.0374, 0.0447, 0.9066], ["Tb", 0.8176, 0.3516, 0.6367], ["O", 0.2667, 0.5301, 0.9505], ["O", 0.4155, 0.7183, 0.7705], ["O", 0.1676, 0.3482, 0.7975], ["O", 0.0729, 0.6951, 0.9701], ["Tb", 0.1306, 0.1965, 0.6275], ["O", 0.7362, 0.3745, 0.5744], ["O", 0.6959, 0.2445, 0.7971], ["O", 0.256, 0.4741, 0.8647], ["O", 0.5468, 0.6971, 0.9661], ["Si", 0.3229, 0.7264, 0.5398], ["Tb", 0.3637, 0.4127, 0.534], ["O", 0.4008, 0.4859, 0.613], ["O", 0.1996, 0.8559, 0.758], ["O", 0.5094, 0.24, 0.9505], ["O", 0.7332, 0.2058, 0.6752], ["O", 0.0477, 0.9574, 0.705], ["O", 0.8855, 0.1558, 0.5313], ["O", 0.0306, 0.4214, 0.9368], ["O", 0.2364, 0.0516, 0.6549], ["O", 0.8667, 0.3363, 0.9868], ["Tb", 0.0707, 0.5758, 0.5831], ["O", 0.8741, 0.8931, 0.4598], ["O", 0.7098, 0.787, 0.8899], ["O", 0.5, 0.2653, 0.5492], ["O", 0.4633, 0.7189, 0.5536], ["O", 0.8929, 0.605, 0.5544], ["O", 0.0732, 0.2033, 0.968], ["Tb", 0.8287, 0.0954, 0.8156], ["Tb", 0.8935, 0.0306, 0.5826], ["Tb", 0.3689, 0.1293, 0.695], ["O", 0.7678, 0.0287, 0.9498], ["O", 0.2166, 0.2728, 0.5024], ["Tb", 0.6478, 0.6037, 0.918], ["O", 0.8108, 0.8534, 0.5639], ["Tb", 0.9906, 0.2545, 0.49], ["O", 0.2329, 0.9836, 0.8509], ["O", 0.3046, 0.7476, 0.6666], ["O", 0.8945, 0.8575, 0.9841], ["O", 0.0468, 0.0133, 0.7865], ["O", 0.0805, 0.5392, 0.7088], ["O", 0.3734, 0.3718, 0.9919], ["O", 0.2553, 0.825, 0.5702], ["O", 0.0143, 0.4545, 0.4943], ["O", 0.063, 0.8801, 0.5013], ["O", 0.3705, 0.8582, 0.9827], ["Tb", 0.908, 0.1074, 0.6905], ["O", 0.8922, 0.916, 0.8388], ["O", 0.4953, 0.8041, 0.8547], ["Tb", 0.3571, 0.3849, 0.9144], ["Tb", 0.8334, 0.741, 0.6238], ["O", 0.5225, 0.9552, 0.4929], ["Tb", 0.486, 0.6883, 0.6322], ["Si", 0.301, 0.3905, 0.6264], ["O", 0.7319, 0.2737, 0.8831], ["Tb", 0.6952, 0.2206, 0.5328], ["O", 0.5396, 0.4971, 0.4983], ["Si", 0.4273, 0.1782, 0.5828], ["Tb", 0.6346, 0.0305, 0.644], ["Tb", 0.6052, 0.8759, 0.5508], ["Si", 0.1603, 0.4746, 0.824], ["O", 0.0311, 0.7528, 0.6098], ["O", 0.217, 0.2176, 0.8992], ["O", 0.6675, 0.0041, 0.8549], ["O", 0.3395, 0.4838, 0.7279], ["Tb", 0.337, 0.8943, 0.8972], ["O", 0.0975, 0.0323, 0.5832], ["O", 0.5601, 0.8683, 0.6183], ["Tb", 0.6404, 0.1299, 0.9131], ["O", 0.2895, 0.3093, 0.6695], ["O", 0.7361, 0.5443, 0.7966], ["O", 0.5096, 0.496, 0.8868], ["Tb", 0.647, 0.4074, 0.8325], ["Si", 0.9474, 0.5512, 0.6879], ["Tb", 0.6346, 0.2095, 0.7356], ["O", 0.1178, 0.6427, 0.462], ["O", 0.4322, 0.2651, 0.7448], ["Tb", 0.2146, 0.9931, 0.5299], ["O", 0.6821, 0.0627, 0.5752], ["O", 0.2355, 0.0274, 0.9512], ["Tb", 0.8368, 0.6867, 0.8311], ["O", 0.7952, 0.3223, 0.4777], ["O", 0.9397, 0.5278, 0.636], ["O", 0.4817, 0.1592, 0.6305], ["O", 0.3093, 0.2757, 0.5898], ["O", 0.7235, 0.7241, 0.4928], ["Si", 0.4527, 0.412, 0.7489], ["Tb", 0.8867, 0.8507, 0.742], ["Tb", 0.9139, 0.7628, 0.5173], ["O", 0.7183, 0.7782, 0.767], ["O", 0.2584, 0.5932, 0.5426], ["Tb", 0.9096, 0.3666, 0.8813]]}, "structure_after_r2scan": {"lattice_angstrom": [[11.106, 0.0, 0.0], [0.0, 11.106, 0.0], [0.0, 0.0, 31.256]], "sites_fractional": [["Si", 0.0148, 0.9324, 0.4596], ["Ge", 0.2575, 0.2663, 0.4436], ["Si", 0.0399, 0.5107, 0.4474], ["Ge", 0.2419, 0.7313, 0.4417], ["Si", 0.5393, 0.0233, 0.4466], ["Ge", 0.7386, 0.2407, 0.4305], ["Si", 0.4882, 0.4683, 0.4476], ["Ge", 0.7587, 0.7737, 0.4424], ["Si", 0.1236, 0.3771, 0.3965], ["Ge", 0.3809, 0.1192, 0.4048], ["Si", 0.1204, 0.8678, 0.3989], ["Ge", 0.3948, 0.6222, 0.4026], ["Si", 0.6129, 0.3772, 0.3951], ["Ge", 0.8942, 0.1155, 0.399], ["Si", 0.6249, 0.8853, 0.3978], ["Ge", 0.8828, 0.6194, 0.406], ["Si", 0.0032, 0.25, 0.3541], ["Ge", 0.2469, 0.0005, 0.3576], ["Si", 0.9988, 0.743, 0.3561], ["Ge", 0.2556, 0.5043, 0.3558], ["Si", 0.4949, 0.2448, 0.3549], ["Ge", 0.7539, 0.0046, 0.3543], ["Si", 0.506, 0.7524, 0.3559], ["Ge", 0.7498, 0.5045, 0.3567], ["Si", 0.1223, 0.125, 0.3109], ["Ge", 0.3778, 0.375, 0.3109], ["Si", 0.1223, 0.625, 0.3109], ["Ge", 0.3778, 0.875, 0.3109], ["Si", 0.6223, 0.125, 0.3109], ["Ge", 0.8778, 0.375, 0.3109], ["Si", 0.6223, 0.625, 0.3109], ["Ge", 0.8778, 0.875, 0.3109], ["Si", 0.0027, 0.0, 0.2665], ["Ge", 0.2472, 0.25, 0.2665], ["Si", 0.0027, 0.5, 0.2665], ["Ge", 0.2472, 0.75, 0.2665], ["Si", 0.5027, 0.0, 0.2665], ["Ge", 0.7472, 0.25, 0.2665], ["Si", 0.5027, 0.5, 0.2665], ["Ge", 0.7472, 0.75, 0.2665], ["Si", 0.1223, 0.375, 0.2221], ["Ge", 0.3778, 0.125, 0.2221], ["Si", 0.1223, 0.875, 0.2221], ["Ge", 0.3778, 0.625, 0.2221], ["Si", 0.6223, 0.375, 0.2221], ["Ge", 0.8778, 0.125, 0.2221], ["Si", 0.6223, 0.875, 0.2221], ["Ge", 0.8778, 0.625, 0.2221], ["Si", 0.0027, 0.25, 0.1777], ["Ge", 0.2472, 0.0, 0.1777], ["Si", 0.0027, 0.75, 0.1777], ["Ge", 0.2472, 0.5, 0.1777], ["Si", 0.5027, 0.25, 0.1777], ["Ge", 0.7472, 0.0, 0.1777], ["Si", 0.5027, 0.75, 0.1777], ["Ge", 0.7472, 0.5, 0.1777], ["Si", 0.1223, 0.125, 0.1332], ["Ge", 0.3778, 0.375, 0.1332], ["Si", 0.1223, 0.625, 0.1332], ["Ge", 0.3778, 0.875, 0.1332], ["Si", 0.6223, 0.125, 0.1332], ["Ge", 0.8778, 0.375, 0.1332], ["Si", 0.6223, 0.625, 0.1332], ["Ge", 0.8778, 0.875, 0.1332], ["Si", 0.0044, 0.0027, 0.0904], ["Ge", 0.2423, 0.2503, 0.0864], ["Si", 0.9999, 0.5036, 0.089], ["Ge", 0.2457, 0.7494, 0.0907], ["Si", 0.506, 0.0016, 0.0883], ["Ge", 0.7464, 0.2472, 0.0878], ["Si", 0.5059, 0.4993, 0.0892], ["Ge", 0.7446, 0.7468, 0.0871], ["Si", 0.114, 0.3834, 0.0422], ["Ge", 0.3801, 0.1235, 0.0434], ["Si", 0.1149, 0.8706, 0.0477], ["Ge", 0.3856, 0.6349, 0.0483], ["Si", 0.6233, 0.3738, 0.0435], ["Ge", 0.8867, 0.1276, 0.0451], ["Si", 0.6226, 0.8782, 0.042], ["Ge", 0.8698, 0.6137, 0.0428], ["Si", 0.0078, 0.3288, 0.979], ["Ge", 0.2611, 0.9738, 0.0047], ["Si", 0.9867, 0.7565, 0.0038], ["Ge", 0.2674, 0.4994, 0.0058], ["Si", 0.4751, 0.2741, 0.0008], ["Ge", 0.7887, 0.9732, 0.0007], ["Si", 0.4753, 0.7745, 0.0011], ["Ge", 0.7604, 0.47, 0.9936], ["Tb", 0.5377, 0.8274, 0.7436], ["Tb", 0.1348, 0.1364, 0.8272], ["Si", 0.5936, 0.8716, 0.8784], ["O", 0.8087, 0.953, 0.6508], ["O", 0.8708, 0.6778, 0.6955], ["O", 0.7862, 0.0602, 0.7507], ["O", 0.8378, 0.4478, 0.7031], ["O", 0.1942, 0.5897, 0.798], ["O", 0.5727, 0.4171, 0.7245], ["O", 0.0173, 0.4958, 0.8477], ["O", 0.7742, 0.5068, 0.8802], ["O", 0.6613, 0.6186, 0.6052], ["O", 0.5199, 0.94, 0.9175], ["Si", 0.1284, 0.1196, 0.9277], ["Tb", 0.6921, 0.5406, 0.5438], ["Si", 0.1267, 0.9746, 0.7448], ["Tb", 0.246, 0.6623, 0.7285], ["O", 0.3004, 0.7811, 0.4923], ["O", 0.1469, 0.4076, 0.6093], ["O", 0.2454, 0.7189, 0.875], ["Tb", 0.6995, 0.5758, 0.7317], ["O", 0.9886, 0.7412, 0.8796], ["Tb", 0.1544, 0.8592, 0.6328], ["O", 0.4572, 0.445, 0.7979], ["Tb", 0.8901, 0.9003, 0.8992], ["O", 0.9719, 0.7189, 0.7868], ["O", 0.0381, 0.2346, 0.6916], ["O", 0.3662, 0.3872, 0.4567], ["Tb", 0.3841, 0.6151, 0.8321], ["O", 0.5787, 0.7025, 0.6929], ["O", 0.9561, 0.2143, 0.8364], ["O", 0.5213, 0.0204, 0.7112], ["O", 0.9131, 0.1894, 0.6217], ["O", 0.6315, 0.1368, 0.4582], ["Tb", 0.1083, 0.5993, 0.9092], ["Tb", 0.1558, 0.3541, 0.7254], ["Tb", 0.1185, 0.8054, 0.8236], ["O", 0.0728, 0.061, 0.4741], ["O", 0.373, 0.039, 0.5607], ["O", 0.2064, 0.098, 0.7471], ["O", 0.0299, 0.0476, 0.9], ["Tb", 0.8018, 0.3481, 0.6363], ["O", 0.2622, 0.528, 0.9502], ["O", 0.4066, 0.7057, 0.7695], ["O", 0.153, 0.3446, 0.7972], ["O", 0.0697, 0.694, 0.9691], ["Tb", 0.1128, 0.1862, 0.627], ["O", 0.722, 0.366, 0.5729], ["O", 0.6589, 0.2365, 0.798], ["O", 0.2429, 0.4663, 0.8643], ["O", 0.5311, 0.6971, 0.9635], ["Si", 0.3098, 0.7139, 0.5401], ["Tb", 0.347, 0.4002, 0.5318], ["O", 0.386, 0.4677, 0.6091], ["O", 0.2019, 0.8505, 0.7516], ["O", 0.502, 0.2393, 0.9508], ["O", 0.7165, 0.2014, 0.6741], ["O", 0.025, 0.95, 0.7073], ["O", 0.871, 0.1463, 0.5304], ["O", 0.0297, 0.4138, 0.9374], ["O", 0.2159, 0.0348, 0.6548], ["O", 0.8609, 0.3326, 0.9861], ["Tb", 0.0523, 0.5671, 0.5813], ["O", 0.8698, 0.8912, 0.4615], ["O", 0.7055, 0.7778, 0.8905], ["O", 0.4833, 0.2515, 0.5472], ["O", 0.4491, 0.7112, 0.5557], ["O", 0.8862, 0.5796, 0.5443], ["O", 0.0592, 0.194, 0.9665], ["Tb", 0.7952, 0.1064, 0.8204], ["Tb", 0.8749, 0.0252, 0.5835], ["Tb", 0.3499, 0.1187, 0.6946], ["O", 0.7657, 0.0243, 0.9478], ["O", 0.2131, 0.2559, 0.4983], ["Tb", 0.6363, 0.5966, 0.9181], ["O", 0.7794, 0.849, 0.5673], ["Tb", 0.9832, 0.2398, 0.4889], ["O", 0.2319, 0.9683, 0.8508], ["O", 0.2851, 0.7301, 0.662], ["O", 0.8911, 0.8534, 0.9812], ["O", 0.0442, 0.9848, 0.7886], ["O", 0.0725, 0.5325, 0.7067], ["O", 0.3649, 0.3691, 0.992], ["O", 0.2352, 0.8097, 0.5697], ["O", 0.0215, 0.4366, 0.4904], ["O", 0.0642, 0.8498, 0.4995], ["O", 0.3612, 0.8574, 0.9832], ["Tb", 0.89, 0.1037, 0.6921], ["O", 0.8609, 0.9084, 0.8313], ["O", 0.4884, 0.7876, 0.8575], ["Tb", 0.345, 0.3768, 0.915], ["Tb", 0.7928, 0.7517, 0.6315], ["O", 0.509, 0.9558, 0.4895], ["Tb", 0.4749, 0.675, 0.6319], ["Si", 0.2845, 0.3747, 0.6231], ["O", 0.7312, 0.2469, 0.8794], ["Tb", 0.6811, 0.2154, 0.5311], ["O", 0.5304, 0.4873, 0.4969], ["Si", 0.4133, 0.1642, 0.5814], ["Tb", 0.617, 0.0268, 0.644], ["Tb", 0.5835, 0.8758, 0.5496], ["Si", 0.1466, 0.4698, 0.824], ["O", 0.9925, 0.7545, 0.6006], ["O", 0.2096, 0.211, 0.8987], ["O", 0.6476, 0.9947, 0.8564], ["O", 0.3284, 0.4766, 0.7259], ["Tb", 0.329, 0.8808, 0.9003], ["O", 0.0813, 0.0211, 0.5817], ["O", 0.5609, 0.8526, 0.6195], ["Tb", 0.6256, 0.1187, 0.9151], ["O", 0.2717, 0.298, 0.6669], ["O", 0.7309, 0.5266, 0.7971], ["O", 0.4988, 0.4869, 0.8859], ["Tb", 0.6333, 0.3987, 0.8342], ["Si", 0.9373, 0.547, 0.6869], ["Tb", 0.6151, 0.2015, 0.7345], ["O", 0.1319, 0.6212, 0.4561], ["O", 0.4143, 0.2597, 0.7423], ["Tb", 0.2045, 0.98, 0.53], ["O", 0.6626, 0.06, 0.5743], ["O", 0.2198, 0.0185, 0.9505], ["Tb", 0.8366, 0.6643, 0.8322], ["O", 0.7909, 0.3163, 0.4763], ["O", 0.9309, 0.5209, 0.635], ["O", 0.4624, 0.1514, 0.6299], ["O", 0.2915, 0.2565, 0.587], ["O", 0.7121, 0.7278, 0.4947], ["Si", 0.4408, 0.4052, 0.7476], ["Tb", 0.8759, 0.8647, 0.7581], ["Tb", 0.9015, 0.7624, 0.5265], ["O", 0.7069, 0.764, 0.7693], ["O", 0.2459, 0.5818, 0.5411], ["Tb", 0.9038, 0.353, 0.8826]]}, "definitions": "The barrier for holes is the channel's valence edge less the insulator's, and that for electrons is the insulator's conduction edge less the channel's. By our own rule, the glass's valence edge passes over one filled level for every 20 anions, which in oxides usually puts it 0.2 to 0.7 eV under the highest, and with nitrogen can put it further. Its conduction edge passes over up to as many empty levels that are spread over fewer than ten atoms.", "run_times": ["r²SCAN and HSE06 on the channel's crystal in our DFT code (8 atoms): 40 s on 16 vCPUs (AMD EPYC).", "melt, quench and vibrations of the glass with PET-MAD, 6 runs (104 atoms): 1,886 to 2,023 s each on 4 vCPUs (AMD EPYC).", "r²SCAN relaxation of the glass in our DFT code, 6 runs (104 atoms): 145 to 637 s each on 16 vCPUs (AMD EPYC, Intel Xeon).", "levels of the glass in our DFT code, once with HSE06 and twice with dielectric-dependent PBE0, 6 runs (104 atoms): 287 to 531 s each on 16 vCPUs (Intel Xeon).", "melt and quench of the insulator on the channel with PET-MAD, 10 runs (221 atoms): 1,000 to 1,328 s each on 16 vCPUs (AMD EPYC).", "r²SCAN relaxation of the stack in our DFT code, 10 runs (221 atoms): 140 to 437 s each on 16 vCPUs (AMD EPYC, Intel Xeon)."]}